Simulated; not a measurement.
{"series": "Core levels of fluorinated SiO₂", "what_changes": "its form and face", "about": "These values are gathered from the members' own records, and the series may have further members that aren't given here. A pair of members is compared in the methods that have both. The methods disagree on it if two put it in opposite orders, each by more than any stated margin, and it's otherwise too close to tell if one is within that margin. Signs are counted likewise. A percentage is null where the mean size is within the margin. Agreement between methods doesn't show that they're right.", "quantities": [{"quantity": "F 1s binding energy from the clean face's vacuum level, in eV", "methods_and_checks": ["Plane-wave PAW DFT in VASP 6.6.1, as the difference of total energies with and without a core hole, corrected on a surface for the hole's periodic images. Each functional takes the same structure, which r²SCAN+rVV10 in our DFT code relaxed, mostly from a learned potential's proposal. Each element's binding energies are tied to one measured line, so the functionals' agreement on their size shows little, and it's their changes between members that test them. The runs have a frozen core, and on our test molecules r²SCAN's 2p shifts of Al, Si, P and S were on average 6 to 7% larger than all-electron PySCF's, by up to 0.6 eV, and some metals' were off by as large a share or more. A small shift whose initial- and final-state parts nearly cancel can be off by a larger one. A member with unlike atoms of an element gives the sort that its note names. Unless the quantity names an element, that atom can be of another element from one member to the next, as the one that binds comes first. Outside metals each face has its own zero, its vacuum level, so a change of binding energy between faces includes that of their potentials, and spectra wouldn't show it as it stands. Members can differ in their site and coverage, and their own records have the known errors."], "members": [{"member": "α-quartz SiO₂(0001) with 9.7 F per nm²", "note": "1s of F bonded to Si; only the highest 7 of the 14 such atoms; its sort is unchecked against measurements", "r²SCAN": 693.46, "HSE06": 693.44, "PBEsol": 693.37}, {"member": "α-cristobalite SiO₂(101) with 4.9 F per nm²", "note": "1s of F bonded to Si; only the highest 4 of the 8 such atoms; its sort is unchecked against measurements", "r²SCAN": 693.33, "HSE06": 693.31, "PBEsol": 693.26}, {"member": "amorphous SiO₂ with 4.1 F per nm²", "note": "1s of F bonded to Si; its sort is unchecked against measurements", "r²SCAN": 693.22, "HSE06": 693.18, "PBEsol": 693.14}], "agreement": {"margin": 0.1, "all methods": {"on_each_member's_sign": {"agree": 3, "disagree": 0}, "on_each_pair's_order": {"agree": 3, "disagree": 0}}, "HSE06 against r²SCAN": {"on_each_member's_sign": {"agree": 3, "disagree": 0}, "on_each_pair's_order": {"agree": 3, "disagree": 0}, "mean_difference": -0.0267, "mean_absolute_difference_as_percent_of_the_mean_size": 0.0, "mean_absolute_difference_in_changes_between_members_as_percent_of_their_mean_size": 8.3}, "PBEsol against r²SCAN": {"on_each_member's_sign": {"agree": 3, "disagree": 0}, "on_each_pair's_order": {"agree": 3, "disagree": 0}, "mean_difference": -0.08, "mean_absolute_difference_as_percent_of_the_mean_size": 0.0, "mean_absolute_difference_in_changes_between_members_as_percent_of_their_mean_size": 8.3}}}, {"quantity": "shift from the substrate's own line, of a top atom of the substrate's cation, metal or semiconductor, in eV", "methods_and_checks": ["Plane-wave PAW DFT in VASP 6.6.1, as the difference of total energies with and without a core hole, corrected on a surface for the hole's periodic images. Each functional takes the same structure, which r²SCAN+rVV10 in our DFT code relaxed, mostly from a learned potential's proposal. Each element's binding energies are tied to one measured line, so the functionals' agreement on their size shows little, and it's their changes between members that test them. The runs have a frozen core, and on our test molecules r²SCAN's 2p shifts of Al, Si, P and S were on average 6 to 7% larger than all-electron PySCF's, by up to 0.6 eV, and some metals' were off by as large a share or more. A small shift whose initial- and final-state parts nearly cancel can be off by a larger one. A member with unlike atoms of an element gives the sort that its note names. Unless the quantity names an element, that atom can be of another element from one member to the next, as the one that binds comes first. Outside metals each face has its own zero, its vacuum level, so a change of binding energy between faces includes that of their potentials, and spectra wouldn't show it as it stands. Members can differ in their site and coverage, and their own records have the known errors."], "members": [{"member": "α-quartz SiO₂(0001) with 9.7 F per nm²", "note": "2p3/2 of Si bonded to 2 F and 2 O; its sort is unchecked against measurements", "r²SCAN": 0.68, "HSE06": 0.69, "PBEsol": 0.65}, {"member": "α-cristobalite SiO₂(101) with 4.9 F per nm²", "note": "2p3/2 of Si bonded to F and 3 O; only the highest 4 of the 8 such atoms; its sort is unchecked against measurements", "r²SCAN": 0.24, "HSE06": 0.24, "PBEsol": 0.23}, {"member": "amorphous SiO₂ with 4.1 F per nm²", "note": "2p3/2 of Si bonded to F and 3 O; its sort is unchecked against measurements", "r²SCAN": 0.27, "HSE06": 0.29, "PBEsol": 0.26}], "agreement": {"margin": 0.1, "all methods": {"on_each_member's_sign": {"agree": 3, "disagree": 0}, "on_each_pair's_order": {"agree": 2, "disagree": 0, "too_close_to_tell": 1}}, "HSE06 against r²SCAN": {"on_each_member's_sign": {"agree": 3, "disagree": 0}, "on_each_pair's_order": {"agree": 2, "disagree": 0, "too_close_to_tell": 1}, "mean_difference": 0.01, "mean_absolute_difference_as_percent_of_the_mean_size": 2.5, "mean_absolute_difference_in_changes_between_members_as_percent_of_their_mean_size": 4.5}, "PBEsol against r²SCAN": {"on_each_member's_sign": {"agree": 3, "disagree": 0}, "on_each_pair's_order": {"agree": 2, "disagree": 0, "too_close_to_tell": 1}, "mean_difference": -0.0167, "mean_absolute_difference_as_percent_of_the_mean_size": 4.2, "mean_absolute_difference_in_changes_between_members_as_percent_of_their_mean_size": 4.5}}}, {"quantity": "shift from the substrate's own line, of a top atom of the substrate's anion, in eV", "methods_and_checks": ["Plane-wave PAW DFT in VASP 6.6.1, as the difference of total energies with and without a core hole, corrected on a surface for the hole's periodic images. Each functional takes the same structure, which r²SCAN+rVV10 in our DFT code relaxed, mostly from a learned potential's proposal. Each element's binding energies are tied to one measured line, so the functionals' agreement on their size shows little, and it's their changes between members that test them. The runs have a frozen core, and on our test molecules r²SCAN's 2p shifts of Al, Si, P and S were on average 6 to 7% larger than all-electron PySCF's, by up to 0.6 eV, and some metals' were off by as large a share or more. A small shift whose initial- and final-state parts nearly cancel can be off by a larger one. A member with unlike atoms of an element gives the sort that its note names. Unless the quantity names an element, that atom can be of another element from one member to the next, as the one that binds comes first. Outside metals each face has its own zero, its vacuum level, so a change of binding energy between faces includes that of their potentials, and spectra wouldn't show it as it stands. Members can differ in their site and coverage, and their own records have the known errors."], "members": [{"member": "α-quartz SiO₂(0001) with 9.7 F per nm²", "note": "1s of O bonded to 2 Si; only the highest 7 of the 14 such atoms; its sort is unchecked against measurements", "r²SCAN": 0.28, "HSE06": 0.28, "PBEsol": 0.29}, {"member": "α-cristobalite SiO₂(101) with 4.9 F per nm²", "note": "1s of O bonded to 2 Si; only the highest 4 of the 20 such atoms; its sort is unchecked against measurements", "r²SCAN": 0.27, "HSE06": 0.27, "PBEsol": 0.28}, {"member": "amorphous SiO₂ with 4.1 F per nm²", "note": "1s of O bonded to 2 Si; its sort is unchecked against measurements", "r²SCAN": 0.02, "HSE06": -0.01, "PBEsol": 0.01}], "agreement": {"margin": 0.1, "all methods": {"on_each_member's_sign": {"agree": 2, "disagree": 0, "too_close_to_tell": 1}, "on_each_pair's_order": {"agree": 2, "disagree": 0, "too_close_to_tell": 1}}, "HSE06 against r²SCAN": {"on_each_member's_sign": {"agree": 2, "disagree": 0, "too_close_to_tell": 1}, "on_each_pair's_order": {"agree": 2, "disagree": 0, "too_close_to_tell": 1}, "mean_difference": -0.01, "mean_absolute_difference_as_percent_of_the_mean_size": 5.3, "mean_absolute_difference_in_changes_between_members_as_percent_of_their_mean_size": 11.5}, "PBEsol against r²SCAN": {"on_each_member's_sign": {"agree": 2, "disagree": 0, "too_close_to_tell": 1}, "on_each_pair's_order": {"agree": 2, "disagree": 0, "too_close_to_tell": 1}, "mean_difference": 0.00333, "mean_absolute_difference_as_percent_of_the_mean_size": 5.3, "mean_absolute_difference_in_changes_between_members_as_percent_of_their_mean_size": 7.7}}}]}